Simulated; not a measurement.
{"formula": "Ca3La3(BO3)5", "space_group": "P6_3mc", "property": "lattice thermal conductivity", "of": {"temperature_K": 300}, "method": {"name": "the phonons' Boltzmann equation with three-phonon, four-phonon and isotope scattering, and wave-like tunnelling between branches, on forces from r²SCAN", "program": "The DFT code, phono3py 4.13 and FourPhonon 1.3, with our own scripts for the force constants", "known_error": "Our test against measurement left out runs that failed such a check."}, "notes": ["Wavevectors q are in the reciprocal axes of the conventional cell.", "The remaining notes are on the crystal's structure and ground state.", "The gap in r²SCAN is typically 20 to 30% too narrow, by our tests."], "caution": "Some of these results are doubtful; see the notes after them.", "structure": {"cell": {"a": 10.52, "c": 6.393}, "sites": [["Ca", "6c", 0.473, 0.527, 0], ["La", "6c", 0.1563, 0.8437, 0.3202], ["B", "2a", 0, 0, 0.4852], ["B", "2b", "1/3", "2/3", 0.3355], ["B", "6c", 0.1989, 0.8011, 0.7863], ["O", "6c", 0.0754, 0.9246, 0.9786], ["O", "6c", 0.2265, 0.7735, 0.9839], ["O", "6c", 0.4096, 0.5904, 0.3351], ["O", "12d", 0.0724, 0.3738, 0.685]], "relaxed_in": "r²SCAN", "starting_structure": "a measured one from the Crystallography Open Database"}, "values": {"conductivity_W_per_m_K": null}, "ground_state": {"method": "r²SCAN", "program": "dft", "energy_above_hull_meV_per_atom": 0, "magnetic_order": "none"}, "notes_on_the_results": {"notes": ["The conductivity isn't settled, since the mesh of phonons is too coarse for it.", "The solution itself came to 1.77 W/(m K), as a mean over directions. That and the figures below may be far off, and count as no values. The force constants were fitted to the forces in 28 randomly displaced supercells, with Born charges found by perturbation theory with r²SCAN.", "By direction, the solution came to 1.57 W/(m K) in the plane of a and b, and 2.17 along c.", "The heat capacity is 2.36 MJ/(m³ K). In displacements as large as classical thermal motion's, the cubic forces are 14% of the harmonic ones. The strongest bonds set that figure, which says little of a loosely held atom. Over all the modes, most of which carry little heat, the phonons' widths are on average 2.6% of their frequencies. Four-phonon collisions make 6% of the scattering of those that carry the heat.", "Half of the heat is carried by phonons below 49 cm⁻¹, and nine tenths below 205, in a spectrum that reaches 1372 and whose widest gap runs from 947 to 1195. Half is carried by free paths of over 19 nm, in modes that hold 0.45% of the heat capacity. Half is carried by phonons that are faster than 2.8 km/s, and half by those that live longer than 6.0 ps. These medians follow whichever modes still carry the heat, so more scattering can raise them.", "By frequency, in steps of 50 cm⁻¹ from zero, the shares of the heat are 47, 34, 5, 4, 4 and 2%, with 4% above 300. By branch, counted from the lowest at each wavevector, the first 6 carry 26, 32, 17, 1, 3 and 1%, and the other 150 together 20%.", "These are the 8 modes with the largest shares of the heat on this mesh of 63 wavevectors, each with its number of equivalent wavevectors, its frequency, speed and lifetime, and their joint share: branch 2 at q = (1/3, 0, 1/7), ×12, 51 cm⁻¹, 3.3 km/s, 7.0 ps, 13.9%; branch 1 at q = (1/3, 0, 0), ×6, 41 cm⁻¹, 3.2 km/s, 8.6 ps, 10.4%; branch 3 at q = (0, 0, 1/7), ×2, 48 cm⁻¹, 6.3 km/s, 12 ps, 10.0%; branch 2 at q = (1/3, 0, 0), ×6, 43 cm⁻¹, 2.9 km/s, 8.4 ps, 7.9%; branch 1 at q = (1/3, 0, 1/7), ×12, 48 cm⁻¹, 2.6 km/s, 5.7 ps, 7.2%; branch 1 at q = (0, 0, 1/7), ×2, 25 cm⁻¹, 3.2 km/s, 22 ps, 4.8%; branch 2 at q = (0, 0, 1/7), ×2, 25 cm⁻¹, 3.2 km/s, 22 ps, 4.8%; branch 3 at q = (1/3, 0, 0), ×6, 74 cm⁻¹, 3.2 km/s, 3.6 ps, 4.3%. The modes nearest Γ also stand for the longer waves that the mesh misses, so their shares, and those of the lowest frequencies, depend on the mesh.", "It would be 5% higher without four-phonon scattering, 1% higher with one isotope of each element, and the same by relaxation times. Tunnelling between modes gives 33% of it, or 0.58 W/(m K), which is left out of the shares of the heat above. Our own correction for the longest sound waves, which phono3py's mesh samples poorly, gives 14% of the conductivity. In grains of 100 nm, whose walls scatter every phonon, it is 1.53 W/(m K), or 86% as much. Of the heat in those grains, tunnelling aside, half is carried below 51 cm⁻¹ and nine tenths below 237, and the lowest three branches carry 68%. With the bulk crystal's tunnelling, the conductivity within such a grain is 1.41 W/(m K) along a, 1.41 along b and 1.77 along c. Tunnelling isn't calculated again for the mean values without four-phonon scattering, with one isotope of each element and in grains, but is held at 0.58 W/(m K).", "By the fitted force constants, the lowest optical mode at Γ is 91 cm⁻¹, moving the atoms mostly perpendicular to c, with 95% of its kinetic energy on La; and the lowest mode of the waves that double the cell, at M, is 54 cm⁻¹, moving the atoms mostly perpendicular to c, with 71% of its kinetic energy on La and 20% on O.", "A separate calculation of its harmonic spectrum, by frozen waves, found no imaginary mode at its own wavevectors."]}, "run_times": {"this_property": ["Drawing of randomly displaced supercells: 4 s on 4 vCPUs (AMD EPYC).", "r²SCAN single point, 32 runs: from 17 s (156 atoms, 2 k-points) to 64 s (260 atoms, 2 k-points) on 16 vCPUs (AMD EPYC), summing to 18 min.", "r²SCAN DFPT permittivity and Born charges with their ground state (52 atoms, 36 k-points, further k-points of its own for the field's response): 40 s on 16 vCPUs (AMD EPYC).", "phono3py and FourPhonon, phonon Boltzmann transport with three-phonon scattering and randomly sampled four-phonon processes, after a fit of force constants to given forces (52 atoms, 63 three-phonon q-points): 6.6 min on 16 vCPUs (AMD EPYC).", "Together these used 6.7 vCPU-hours."]}}